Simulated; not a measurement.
{"formula": "Rb2TcF7", "space_group": "Pmmn", "property": "relaxed structure and formation energy", "method": {"name": "r²SCAN", "program": "dft", "known_error": "On oxides and halides in our tests, it missed measured formation enthalpies by 0.07 eV per atom and volumes by 1% on average. Its competing phases and elements may have used any of our builds. Put on one zero, their energies agreed within 0.13 meV per atom in nine of ten, but about one magnetic run in fifty ended in another state."}, "notes": ["A learned potential took the relaxation's first steps, and DFT finished it. No distortion of lower symmetry was looked for, except any that an order of spins or orbitals brings, so the crystal may be unstable against one.", "The hull is built from a list of measured and predicted phases of these elements, in the same method. Most of those were relaxed by a learned potential and then loosely by DFT, which in a few left the potential's cell as it was.", "In our tests the cohesive energies of 22 transition metals missed by 0.4 eV per atom on average, and a compound carries its elements' errors in proportion.", "The density takes Tc's mass number as 98.", "A label such as Rb1 counts that element's sites, in the structure's order.", "The formation energy is relative to bcc Rb, hcp Tc and F₂ molecules.", "Technetium has no stable isotope, so this crystal is radioactive.", "Its gap is called direct or indirect in the zone of the magnetic cell, which is twice as large as the crystal's primitive cell and folds its bands.", "r²SCAN can choose the wrong magnetic order, or give one to a crystal that really has none."], "caution": "Some of these results are doubtful; see the notes after them.", "structure": {"origin_choice": 2, "cell": {"a": 5.857, "b": 5.973, "c": 10.304}, "sites": [["Rb", "2a", 0.25, 0.25, 0.1392], ["Rb", "2b", 0.25, 0.75, 0.5071], ["Tc", "2a", 0.25, 0.25, 0.736], ["F", "2a", 0.25, 0.25, 0.547], ["F", "4e", 0.25, 0.0567, 0.8863], ["F", "8g", 0.0106, 0.0355, 0.6992]], "relaxed_in": "r²SCAN", "before_relaxation": {"source": "a guess, made by putting other elements into another crystal's structure, and relaxing or resizing it with learned potentials", "space_group": "Pmmn", "origin_choice": 2, "cell": {"a": 5.869, "b": 5.941, "c": 10.268}, "sites": [["Rb", "2a", 0.25, 0.25, 0.1398], ["Rb", "2b", 0.25, 0.75, 0.5053], ["Tc", "2a", 0.25, 0.25, 0.7374], ["F", "2a", 0.25, 0.25, 0.5472], ["F", "4e", 0.25, 0.0549, 0.8868], ["F", "8g", 0.0129, 0.0343, 0.6988]]}}, "values": {"formation_energy_eV_per_atom": -2.723, "energy_above_hull_meV_per_atom": 0, "cohesive_energy_eV_per_atom": 4.11, "band_gap_eV": 2.34, "gap_is_direct": true, "least_direct_gap_eV": 2.34, "density_g_per_cm3": 3.7, "volume_Å3_per_atom": 18.02, "magnetic_order": "antiferromagnetic", "kind_of_order_is_decided_in_this_method": true, "net_moment_μB_per_formula_unit": 0.0, "dimensions_of_bonding": 3, "is_polar": false, "nearest_neighbours_Å": {"Tc–F": 1.93, "Rb–F": 2.83}, "neighbours": {"Rb1": "10 F (4 at 2.83, 2 at 2.85 and 4 at 3.46 Å)", "Rb2": "12 F at 2.91 to 3.01 Å [distorted RbF₁₂ cuboctahedron]", "Tc": "7 F (2 at 1.93, 4 at 1.94 and 1 at 1.95 Å)", "F1": "1 Tc at 1.95 Å and 4 Rb (2 at 2.98 and 2 at 3.01 Å)", "F2": "1 Tc at 1.93 Å and 3 Rb (1 at 2.85 and 2 at 3.46 Å)", "F3": "1 Tc at 1.94 Å and 3 Rb (1 at 2.83, 1 at 2.91 and 1 at 2.97 Å)"}, "shortest_distances_of_other_pairs_Å": {"Rb–Tc": 3.81}, "lowest_mixture_of_other_formulas": [{"formula": "Rb3TcF8", "space_group": "P6_3mc", "share_of_atoms": 0.6, "formation_energy_eV_per_atom": -2.747, "structure_is_by_analogy": true}, {"formula": "RbTcF6", "space_group": "R-3m", "share_of_atoms": 0.4, "formation_energy_eV_per_atom": -2.608, "structure_is_by_analogy": true}], "energy_above_that_mixture_meV_per_atom": -32}, "notes_on_the_results": {"notes": ["The lowest orders that were compared lie within 1 meV per magnetic atom of each other, so in this method the crystal would order only below about 10 K, if at all, unless other pairs of spins couple more strongly.", "Another structure of this formula, one from Alexandria in space group C2/c, lies 16 meV per atom above the crystal.", "The relaxed crystal is itself among the listed phases, one built by analogy with a form of Rb₂TaF₇.", "Without a U, the gap in r²SCAN of a compound with moments on an open d shell can be several times too narrow."]}, "run_times": {"relaxation_and_ground_state": ["The learned potential PET-MAD, first guess at the structure, which DFT may not use (20 atoms): 7 s on 4 vCPUs (AMD EPYC).", "r²SCAN single point, 6 runs (20 atoms): from 8 s (18 k-points, light settings) to 20 s (36 k-points, spin-polarised) on 4 vCPUs (Intel Xeon), summing to 84 s.", "r²SCAN single point, 8 runs (spin-polarised): from 4 s (40 atoms, 12 k-points, light settings) to 40 s (40 atoms, 72 k-points) on 16 vCPUs, summing to 1.9 min.", "r²SCAN relaxation (20 atoms, 36 k-points, spin-polarised, 5 steps): 12 s on 16 vCPUs (Intel Xeon).", "r²SCAN single point with band energies, 2 runs (40 atoms, 72 k-points, spin-polarised): 25 s (bands at 26 k-points) and 1.9 min (bands at 56 k-points) on 16 vCPUs.", "Together these used 76 vCPU-minutes."]}}